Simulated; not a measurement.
{"series": "Scattering at Al(111), with an ordered layer", "what_changes": "the layer", "about": "These values are gathered from the members' own records, and the series may have further members that aren't given here. A pair of members is compared in the methods that have both. The methods disagree on it if two put it in opposite orders, each by more than any stated margin, and it's otherwise too close to tell if one is within that margin. Signs are counted likewise. A percentage is null where the mean size is within the margin. Agreement between methods doesn't show that they're right.", "quantities": [{"quantity": "drift_lost", "methods_and_checks": [{"for": ["flat and bare"], "about": "Plane-wave PAW DFT in the DFT code gave the probabilities with which the face reflects each Bloch state at the Fermi level of a half-infinite crystal into each other one. Boltzmann's equation then gave what that costs a current along the face, with the crystal's own band velocities and one mean free path for all states. Nothing is fitted. Each face is flat, and was relaxed in r²SCAN in its smallest repeat. All methods share those structures. Faces and their endings were chosen by their geometry, and not by their energies. drift_lost is 0 for a face that keeps every electron's velocity along it, and 1 for a diffuse one, and it passes 1 where electrons are turned back. One minus it is the specularity that gives a thick film the same resistivity under Fuchs' boundary condition on this crystal's own Fermi surface. That isn't the one that the free-electron formula would fit, nor the share that keeps its wavevector. The added resistivity times the thickness is for one such face on a film that is much thicker than the mean free path, and doesn't depend on that path. Both are means over the current's directions in the face, unless one is named. A point defect's cross-section is the rise in drift_lost over the flat bare face's, times the area for each defect. The atoms are frozen. Left out are roughness on scales beyond the cell, any conduction by surface states or by a covering layer itself, collisions while an electron lingers at the face, and a thin film's own quantised bands. This method missed its lab check. The main method differed from 14 measured rises in resistivity of thin single-crystal films, of 6 elemental metals, by a factor of 1.8 on average (all too low), with a guessed roughness or cover and the other face diffuse. In the one magnet it was over fourfold too low. It differed from 12 measured effects of covering or roughening a face by a factor of 2.0 on average, and on differences between one metal's covers did hardly better than predicting none. Nearly all of those measurements are from one laboratory. No compound has a firm check. Earlier calculations of scattering at faces missed too. For adsorbates in eight small cells, a cutoff of 570 eV, a thicker slab and a denser self-consistent mesh each moved drift_lost by at most 1.5%, four times the summed k-points by at most 3% (but one bare face's by 7%), and a deeper and finer relaxation by at most 6%. Cells 1.5 times as wide moved it by at most 3% for four rough faces and by +13% for an oxidised one, and raised four lone adsorbates' cross-sections by 0 to 23%. A smearing of 0.2 eV can itself change a face's reflections. Quantum wave packets, in tight-binding models fitted to DFT, were run on wide unrelaxed films 4 to 10 nm thick, with a lifetime of 15 fs. Their rise over the bulk's resistivity was the following multiple of this model's for the same finite film: 1.07 to 1.4 for rough Cu(111) and Cu(100), 1.4 to 1.6 for rough Rh(111), 1.6 to 2.4 for rough Mo(100), 0.8 to 0.9 for flat Cu(111), 1.2 to 1.3 for flat Rh(111), and 1.6 to 1.9 for flat Mo(100). On flat Cu(100) they gave a rise of 2 to 4%, where this model gives under 0.5%."}, {"for": ["an ordered layer of H, with one on each of the face's smallest repeats", "an ordered layer of O, with one on each of the face's smallest repeats"], "about": "Plane-wave PAW DFT in the DFT code gave the probabilities with which the face reflects each Bloch state at the Fermi level of a half-infinite crystal into each other one. Boltzmann's equation then gave what that costs a current along the face, with the crystal's own band velocities and one mean free path for all states. Nothing is fitted. Structures were relaxed in r²SCAN (with rVV10 under a sheet), in cells about 1 nm wide, but for steps and ordered layers. A learned potential first relaxed any defects and roughness, and annealed or melted any cover that was laid at random, which may have ordered. All methods share those structures. Faces and their endings were chosen by their geometry, and not by their energies. drift_lost is 0 for a face that keeps every electron's velocity along it, and 1 for a diffuse one, and it passes 1 where electrons are turned back. One minus it is the specularity that gives a thick film the same resistivity under Fuchs' boundary condition on this crystal's own Fermi surface. That isn't the one that the free-electron formula would fit, nor the share that keeps its wavevector. The added resistivity times the thickness is for one such face on a film that is much thicker than the mean free path, and doesn't depend on that path. Both are means over the current's directions in the face, unless one is named. A point defect's cross-section is the rise in drift_lost over the flat bare face's, times the area for each defect. The atoms are frozen. Left out are roughness on scales beyond the cell, any conduction by surface states or by a covering layer itself, collisions while an electron lingers at the face, and a thin film's own quantised bands. This method missed its lab check. The main method differed from 14 measured rises in resistivity of thin single-crystal films, of 6 elemental metals, by a factor of 1.8 on average (all too low), with a guessed roughness or cover and the other face diffuse. In the one magnet it was over fourfold too low. It differed from 12 measured effects of covering or roughening a face by a factor of 2.0 on average, and on differences between one metal's covers did hardly better than predicting none. Nearly all of those measurements are from one laboratory. No compound has a firm check. Earlier calculations of scattering at faces missed too. For adsorbates in eight small cells, a cutoff of 570 eV, a thicker slab and a denser self-consistent mesh each moved drift_lost by at most 1.5%, four times the summed k-points by at most 3% (but one bare face's by 7%), and a deeper and finer relaxation by at most 6%. Cells 1.5 times as wide moved it by at most 3% for four rough faces and by +13% for an oxidised one, and raised four lone adsorbates' cross-sections by 0 to 23%. A smearing of 0.2 eV can itself change a face's reflections. Quantum wave packets, in tight-binding models fitted to DFT, were run on wide unrelaxed films 4 to 10 nm thick, with a lifetime of 15 fs. Their rise over the bulk's resistivity was the following multiple of this model's for the same finite film: 1.07 to 1.4 for rough Cu(111) and Cu(100), 1.4 to 1.6 for rough Rh(111), 1.6 to 2.4 for rough Mo(100), 0.8 to 0.9 for flat Cu(111), 1.2 to 1.3 for flat Rh(111), and 1.6 to 1.9 for flat Mo(100). On flat Cu(100) they gave a rise of 2 to 4%, where this model gives under 0.5%."}], "members": [{"member": "flat and bare", "r²SCAN": 0.484, "PBEsol": 0.486, "LAK": 0.486}, {"member": "an ordered layer of H, with one on each of the face's smallest repeats", "note": "It has one in each 6.9 Å². The layer's amount and order were imposed, and its stability wasn't tested. The layer was given the face's own period, so it can change no wavevector along it, as one with a moiré or with disorder could.", "r²SCAN": 0.999, "PBEsol": 1.055, "LAK": 0.994}, {"member": "an ordered layer of O, with one on each of the face's smallest repeats", "note": "It has one in each 6.9 Å². The layer's amount and order were imposed, and its stability wasn't tested. The layer was given the face's own period, so it can change no wavevector along it, as one with a moiré or with disorder could.", "r²SCAN": 0.722, "PBEsol": 0.748, "LAK": 0.741}], "agreement": {"margin": 0.02, "all methods": {"on_each_member's_sign": {"agree": 3, "disagree": 0}, "on_each_pair's_order": {"agree": 3, "disagree": 0}}, "PBEsol against r²SCAN": {"on_each_member's_sign": {"agree": 3, "disagree": 0}, "on_each_pair's_order": {"agree": 3, "disagree": 0}, "mean_difference": 0.028, "mean_absolute_difference_as_percent_of_the_mean_size": 3.8, "mean_absolute_difference_in_changes_between_members_as_percent_of_their_mean_size": 10.5}, "LAK against r²SCAN": {"on_each_member's_sign": {"agree": 3, "disagree": 0}, "on_each_pair's_order": {"agree": 3, "disagree": 0}, "mean_difference": 0.00533, "mean_absolute_difference_as_percent_of_the_mean_size": 1.2, "mean_absolute_difference_in_changes_between_members_as_percent_of_their_mean_size": 4.7}}}]}